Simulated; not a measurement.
{"formula": "KB3H8", "space_group": "P2_1/m", "property": "Bader charges", "method": {"name": "r²SCAN, with Bader's analysis of the density", "program": "our DFT code", "known_error": "In our tests on over 100 crystals, our DFT code's and VASP's mean charges of an element differed by 0.01 e in the median, and by about 0.3 e at most, in perchlorates, where our DFT code's match a calculation with all the electrons."}, "notes": ["Sites are numbered by element in the order of the structure's list, and are given only where an element's atoms differ by 0.05 e or more.", "A Bader charge is not an oxidation state: in a salt it's usually smaller, and in an alloy it also counts how the atoms share the space.", "Our own script averages the atoms' charges, and gives any maximum of the density on a bond between two like atoms of a non-metal or metalloid to those atoms.", "The remaining notes are on the crystal's structure and ground state.", "The gap in r²SCAN is typically 20 to 30% too narrow, by our tests."], "structure": {"cell": {"a": 5.204, "b": 8.036, "c": 5.648, "beta": 93.39}, "sites": [["K", "2e", 0.2301, 0.25, 0.3969], ["B", "2e", 0.6265, 0.25, 0.948], ["B", "4f", 0.2097, 0.6383, 0.2683], ["H", "2e", 0.3948, 0.25, 0.9264], ["H", "2e", 0.7154, 0.25, 0.1496], ["H", "4f", -0.0051, 0.5845, 0.2305], ["H", "4f", 0.329, 0.5741, 0.1034], ["H", "4f", 0.3224, 0.5874, 0.4464]], "relaxed_in": "r²SCAN", "starting_structure": "a measured one from the Crystallography Open Database"}, "values": {"mean_charges_e": {"K": 0.88, "B": 1.37, "H": -0.63}, "charges_of_unlike_sites_e": {"B1": 1.54, "B2": 1.29, "H1": -0.64, "H2": -0.64, "H3": -0.63, "H4": -0.59, "H5": -0.65}, "mean_basin_volumes_Å3": {"K": 21.3, "B": 4.6, "H": 10.3}}, "ground_state": {"method": "r²SCAN", "program": "our DFT code", "energy_above_hull_meV_per_atom": 55, "magnetic_order": "none"}, "run_times": {"this_property": ["Our DFT code, r²SCAN single point with Bader charges (24 atoms, 168 k-points): 8 s on 16 vCPUs (AMD EPYC)."]}}